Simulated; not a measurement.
{"formula": "BiMgS2Cl", "space_group": "C2/m", "property": "spin–orbit splittings at the band edges", "method": {"name": "r²SCAN with spin–orbit coupling", "program": "dft", "known_error": "In our tests on 11 semiconductors with no atom heavier than tellurium, r²SCAN's split-off energies were typically 5% under the measured ones (in Carrier and Wei, arXiv:cond-mat/0403409), while its gaps are usually too narrow, and its spin splittings have had only one test against measurement (Sakano et al., arXiv:1205.3005)."}, "notes": ["The bands, and so the gap, were made self-consistent with spin–orbit coupling, with no atom moved.", "The crystal has an inversion, which with time reversal keeps every level twofold, so no band's spins are split.", "Coordinates of k are in the reciprocal axes of the conventional cell.", "The remaining notes are on the crystal's structure and ground state.", "Without spin–orbit coupling, the gap in r²SCAN of a compound of Pb, Bi or Po can be far wider than the real one, as it is in PbTe and Bi₂Te₃.", "With spin–orbit coupling a gap in r²SCAN is usually too narrow, so it needn't be nearer the real one than the gap without."], "values": {"r²SCAN_gap_without_the_coupling_eV": 2.67, "r²SCAN_gap_with_the_coupling_eV": 2.12, "valence_top_at": "zone-boundary point k = (0, 0, 0.5)", "conduction_bottom_at": "zone-boundary point k = (1, 0, 0)", "valence_spin_splitting_meV": 0, "valence_spin_splitting_coefficient_α_eV_Å": 0, "conduction_spin_splitting_meV": 0, "conduction_spin_splitting_coefficient_α_eV_Å": 0}, "structure": {"cell": {"a": 12.543, "b": 3.865, "c": 9.508, "beta": 89.78}, "sites": [["Bi", "4i", 0.2835, 0, 0.2016], ["Mg", "2a", 0, 0, 0], ["Mg", "2c", 0, 0, 0.5], ["S", "4i", 0.0736, 0, 0.7515], ["S", "4i", 0.3626, 0, 0.9488], ["Cl", "4i", 0.3734, 0, 0.5624]], "relaxed_in": "r²SCAN", "starting_structure": "a calculated one from the Open Quantum Materials Database"}, "ground_state": {"method": "r²SCAN", "program": "dft", "energy_above_hull_meV_per_atom": 0, "magnetic_order": "none"}, "notes_on_the_results": {"notes": ["Without the coupling, neither edge is a threefold level that lies clear of the other bands, so no split-off energy is given."]}, "run_times": {"this_property": ["r²SCAN+SOC single point with band energies (10 atoms, 40 k-points, with a search for the band edges over many further k-points): 11 s on 16 vCPUs (Intel Xeon)."]}}